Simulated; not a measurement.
{"formula": "Ag6MgF12", "space_group": "R-3", "property": "electric field gradients and quadrupole couplings", "method": {"name": "r²SCAN", "program": "dft", "known_error": "In our tests on 74 crystals, none a known magnet or with a U, 83 quadrupole couplings lay typically 10% from the measured ones, but small ones can be far off, and in four salts with nearly degenerate d orbitals Fe's Mössbauer splittings were mostly 1.6 to 3 times too large."}, "notes": ["The gradients are for atoms at rest. Vzz is the tensor's principal value of largest size. A coupling is the size of eQVzz/h, for the isotope's tabulated quadrupole moment Q (Stone, IAEA, INDC(NDS)-0833, 2021). A site's number counts its element's sites in the structure's order.", "The gradients are those of the magnetic state, whose order, uneven filling of the orbitals or slight distortion can give a site a gradient or an asymmetry that the structure's symmetry forbids. Where it makes a site's atoms differ, the largest is given. An NQR line leaves out the hyperfine field of that order, which would split it.", "The remaining notes are on the crystal's structure and ground state.", "Without a U, r²SCAN can turn an insulating oxide or halide with moments into a metal.", "r²SCAN can give a metal moments that are too large, or that the real one lacks, and can choose the wrong order."], "caution": "Some of these results are doubtful; see the notes after them.", "structure": {"cell": {"a": 10.106, "c": 9.085}, "sites": [["Ag", "18f", 0.0547, 0.2565, 0.6573], ["Mg", "3a", 0, 0, 0], ["F", "18f", 0.0199, 0.2389, 0.4095], ["F", "18f", 0.0426, 0.1836, 0.8829]], "relaxed_in": "r²SCAN", "starting_structure": "a calculated one from the Alexandria database"}, "values": {"sites": {"Ag": {"Vzz_1e21_V_per_m2": -9.84, "asymmetry": 0.71}, "Mg": {"Vzz_1e21_V_per_m2": 0.47, "asymmetry": 0.0, "Vzz_axis": "along c", "isotope": "25Mg", "quadrupole_coupling_size_MHz": 2.24, "highest_NQR_line_MHz": 0.672}, "F1": {"Vzz_1e21_V_per_m2": -7.0, "asymmetry": 0.63}, "F2": {"Vzz_1e21_V_per_m2": 7.06, "asymmetry": 0.24}}}, "ground_state": {"method": "r²SCAN", "program": "dft", "energy_above_hull_meV_per_atom": 25, "magnetic_order": "ferromagnetic"}, "notes_on_the_results": {"notes": ["At Ag, F1 and F2, a coarser mesh of k-points may change the gradient by up to a quarter, or by 0.04 × 10²¹ V/m² where it is small."]}, "run_times": {"this_property": ["r²SCAN single point with electric field gradients, 2 runs (19 atoms, spin-polarised): 34 s (325 k-points) and 74 s (800 k-points) on 16 vCPUs (AMD EPYC)."]}}